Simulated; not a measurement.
{"formula": "Nb2Te3", "space_group": "C2/m", "property": "surface energy and work function", "of": {"face": "(4 0 -1)", "terminations": ["Te, with Nb at 1.19 Å, Te at 1.39 Å, Te at 2.10 Å and Nb at 2.75 Å beneath it as cut", "Te, with Te at 0.71 Å, Nb at 2.05 Å, Te at 2.30 Å and Nb at 2.80 Å beneath it as cut"]}, "method": {"name": "r²SCAN+rVV10 on a slab", "program": "dft", "known_error": "In our r²SCAN tests, work functions were 0.2 eV too low on average and up to 0.7 (37 faces of 16 crystals), and five elements' mean surface energies within 21% of measurement; compounds' are untested."}, "notes": ["The surface stress is rough: in our test on one face of a metal, it went from 0.8 to 1.9 N/m with the mesh and the thickness.", "The cut isn't flat, but goes round some atoms.", "The slab's two sides differ, so its energy and stress are their means, and any pair of numbers is in the order of the terminations.", "The slab is bare and stoichiometric. A learned potential (PET-OMat) chose its cut and starting positions, from which r²SCAN+rVV10 relaxed it, with its middle held. A reconstruction may have been missed, and no other thickness was tried.", "The values leave out spin–orbit coupling."], "values": {"mean_surface_energy_J_per_m2": 0.55, "work_function_eV": [4.76, 5.01], "mean_tensile_surface_stress_averaged_over_directions_N_per_m": 1.0, "outer_atoms_move_out_from_slab_middle_A": [{"Te": -0.38}, {"Te": -0.61}]}, "structure": {"cell": {"a": 15.147, "b": 3.696, "c": 10.548, "beta": 122.98}, "sites": [["Nb", "4i", 0.1683, 0, 0.3835], ["Nb", "4i", 0.2565, 0, 0.1268], ["Te", "4i", 0.0899, 0, 0.8246], ["Te", "4i", 0.3728, 0, 0.458], ["Te", "4i", 0.376, 0, 0.8478]], "relaxed_in": "r²SCAN+rVV10", "starting_structure": "a calculated one from the Materials Project", "slab": {"atoms": 30, "thickness_A": 11.1, "surface_cell": {"a": 3.7, "b": 18.22, "gamma": 84.2}}}, "ground_state": {"method": "r²SCAN+rVV10", "program": "dft", "energy_above_hull_meV_per_atom": 19, "magnetic_order": "none"}, "notes_on_the_results": {"notes": ["The cut breaks 9.0 Nb–Te (2.84 to 3.28 Å) bonds per nm², besides 3.0 Te–Te (3.36 Å) contacts, for the two new faces together.", "Another cut of this face gives 0.59 J/m², as the mean of its two sides."]}, "run_times": {"this_property": ["The learned potential PET-OMat, first guess at the structure, which DFT may not use (10 atoms): 10 s on 4 vCPUs (AMD EPYC).", "The learned potential PET-OMat, screening and relaxations of candidate slabs, 3 runs (at most 112 atoms): from 76 s (1 face) to 3.8 min (15 faces) on 16 vCPUs, summing to 6.6 min.", "r²SCAN+rVV10 relaxation in a fixed cell, 4 runs (30 atoms, cell with vacuum): from 6.4 min (40 k-points, 4 steps) to 14 min (20 k-points, 7 steps) on 16 vCPUs, summing to 39 min.", "r²SCAN+rVV10 single point, 7 runs: from 39 s (10 atoms, 960 k-points) to 4.1 min (30 atoms, 60 k-points, cell with vacuum) on 16 vCPUs (AMD EPYC), summing to 13 min.", "Together these used 16 vCPU-hours.", "These runs were for 4 cuts of its faces together."]}}